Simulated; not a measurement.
{"formula": "CdIn2GeAs4", "space_group": "I-42m", "property": "point defect", "of": {"defect": "As vacancy"}, "method": {"name": "r²SCAN+rVV10 supercell at one k-point, searched from several starting structures in PBEsol, corrected for its size, and set against HSE06's band edges", "program": "VASP 6.6.1, with our DFT code for the band edges and the permittivity, and pydefect 0.10.1 for the correction", "known_error": "Seven anion vacancies' levels were 0.6 eV from measured ones on average; formation energies were 0.5 eV off for Schottky and Frenkel pairs, nearly all in halides, and a like calculation of neutral oxygen vacancies was 0.8 eV off."}, "caution": "Some of these results are doubtful; see the notes after them.", "values": {"host_band_gap_eV": 0.47, "stable_charges": [1, 0, -1], "transition_levels": [{"charges": "+1/0", "above_valence_band_eV": 0.32, "below_conduction_band_eV": 0.15}, {"charges": "0/-1", "above_valence_band_eV": 0.45, "below_conduction_band_eV": 0.02}], "formation_energy_with_fermi_level_at_valence_band_top_eV": {"+3": 2.3, "+2": 2.22, "+1": 1.75, "0": 2.06, "-1": 2.51, "-2": 3.72}, "formation_energy_with_fermi_level_in_mid_gap_eV": 1.98, "growth_for_these_energies": {"favours_the_defect": "most", "chemical_potentials_from_elements_at_0_K_eV": {"As": -0.21}, "in_equilibrium_with": ["the phases into which the crystal would decompose, in its place", "elemental Ge", "solid InAs from the Materials Project", "solid Cd₃As₂ from the Materials Project"]}, "opposite_growth": {"chemical_potentials_from_elements_at_0_K_eV": {"As": -0.03}, "in_equilibrium_with": ["the phases into which the crystal would decompose, in its place", "solid InAs from the Materials Project", "solid GeAs₂ from the Materials Project", "solid Cd₂GeAs₄ from the Materials Project"], "adds_to_formation_energy_eV": 0.18}, "unpaired_electrons": {"+1": 0, "0": 1, "-1": 0}, "capture_of_a_carrier": {"charge_before": 0, "captures": "hole", "zero_phonon_line_eV": 0.32, "relaxation_energy_eV": 0.2, "mean_phonon_energy_meV": 11, "huang_rhys_factor": null, "classical_barrier_to_nonradiative_capture_eV": 0.02, "emission_peak_if_radiative_eV": null, "emission_width_at_300_K_eV": null}}, "structure": {"cell": {"a": 6.024, "c": 11.69}, "sites": [["Cd", "2a", 0, 0, 0], ["In", "4d", 0, 0.5, 0.25], ["Ge", "2b", 0, 0, 0.5], ["As", "8i", 0.235, 0.235, 0.3811]], "relaxed_in": "r²SCAN+rVV10", "starting_structure": "a calculated one from the Alexandria database"}, "ground_state": {"method": "r²SCAN+rVV10", "program": "our DFT code", "energy_above_hull_meV_per_atom": 6, "magnetic_order": "none"}, "notes_on_the_results": {"notes": ["Charges from +3 to −3 were calculated, in a supercell of 48 atoms whose images lie 11.2 Å apart. There, at one mean-value k-point, away from Γ, VASP relaxed 22 defect structures with PBEsol, and then, with r²SCAN+rVV10, the best at each charge that the defect held. A relaxation stops, often at its first step in the second functional, once it is predicted to gain under 4 meV more in the first or 8 meV in the second, and that gain is counted. One that runs out of steps may have up to 50 meV left. The size correction (after Kumagai and Oba) uses a static permittivity of 15.4 to 15.5 by axis, from our DFT code's perturbation theory with r²SCAN. That functional gives this crystal a direct gap of only 0.16 eV, so the permittivity is a rough one, from a coarse k-mesh that avoids the points of high symmetry.", "Aligned by the mean electrostatic potential, HSE06's valence-band top lies 0.14 eV below r²SCAN+rVV10's, and its conduction-band bottom 0.18 eV above r²SCAN+rVV10's, whose gap is 0.14 eV with the supercell's settings. Unless it is said below, a deep level stays put while those edges move, so its depth changes by that edge's shift.", "At a charge of +1, its nearest Ge (at first 2.44 Å away) moves about 0.35 Å inwards, its 2 nearest In (at first 2.63 Å away) move by up to 0.4 Å outwards and 0.5 Å inwards, and its nearest Cd (at first 2.65 Å away) moves about 0.4 Å outwards. At a charge of 0, with one unpaired electron, its nearest Ge (at first 2.44 Å away) moves about 0.2 Å inwards, its 2 nearest In (at first 2.63 Å away) move about 0.45 Å inwards, and its nearest Cd (at first 2.65 Å away) moves about 0.3 Å outwards. At a charge of −1, its nearest Ge (at first 2.44 Å away) moves about 0.35 Å inwards, its 2 nearest In (at first 2.63 Å away) move about 0.45 Å inwards, and its nearest Cd (at first 2.65 Å away) moves about 0.25 Å outwards.", "At a charge of +3 it or the atoms near it can rearrange, but the best such structure that was found misses being stable by 0.55 eV where it comes nearest: its nearest Ge (at first 2.44 Å away) moves about 0.5 Å outwards, its 2 nearest In (at first 2.63 Å away) move about 0.5 Å outwards, and its nearest Cd (at first 2.65 Å away) moves about 0.45 Å outwards.", "These energies put the crystal 6 meV per atom above its competing phases of other formulas, which is within the functional's error, so it is taken as level with them, which narrows the chemical potentials' range or fixes them.", "At a charge of 0 the defect can capture a hole from the valence-band top, which frees 0.32 eV. The atoms then move, by 11.2 amu^½ Å in mass-weighted distance, and give 0.20 eV to phonons, so the emission peaks at 0.11 eV. By the forces that set off that motion, the phonons' mean energy is 11 meV, and so the Huang–Rhys factor is 19. That makes the band 0.11 eV wide at half its height in the cold, and 0.24 eV at 300 K. The two states' parabolas cross 0.02 eV up, which is the classical barrier to capture without light. Any error in HSE06's gap passes into these energies. Stiff modes rule the phonons' mean energy, and far softer ones the atoms' motion, so that Huang–Rhys factor can't be trusted. By these energies so much of what the capture frees goes to phonons that it would hardly give light, so its peak and width are only for information. In our tests in GaN, this method's emission peaks were 0.15 to 0.9 eV too low.", "With the Fermi level at the valence-band top, the formation energy is 4.98 eV at a charge of −3. By these runs that charge is never stable, and in a larger cell the defect may not keep it.", "At a charge of +2 and −2, where it isn't stable, the last carriers may be the band's own, which only so small a cell holds near the defect. The level (0/−1) lies inside r²SCAN's own conduction band, and would leave the gap if it moved with that edge to HSE06's. The level (0/−1) lies so near the conduction-band bottom that the charge −1 may not be stable. The charge 0 is stable by only 0.07 eV, which is within this method's error, so it may not be stable at all.", "The remaining notes are on the crystal's structure and ground state.", "In r²SCAN+rVV10, a gap as narrow as this crystal's is often half the real one, or less."]}, "run_times": {"this_property": ["Our DFT code, r²SCAN single point, 2 runs (8 atoms): 11 s (75 k-points) and 14 s (200 k-points) on 4 vCPUs (AMD EPYC).", "Our DFT code, r²SCAN single point with band energies, 5 runs (8 atoms, 5×5×5 k-mesh): from 8 s (bands at 4 k-points) to 22 s (bands at 70 k-points) on 4 vCPUs (AMD EPYC), summing to 64 s.", "Our DFT code, HSE06 single point (8 atoms, 75 k-points): 41 s on 16 vCPUs (AMD EPYC).", "Our DFT code, HSE06 single point with band energies (8 atoms, 75 k-points, bands at 3 k-points): 69 s on 16 vCPUs (AMD EPYC).", "Our DFT code, r²SCAN DFPT permittivity and Born charges with their ground state (8 atoms, 75 k-points): 11 min on 4 vCPUs (AMD EPYC).", "Our DFT code, r²SCAN DFPT Γ-point phonons with their ground state (8 atoms, 75 k-points): 10 min on 16 vCPUs (AMD EPYC).", "pydefect, finite-size charge corrections, 27 runs: 2 to 3 s each on 4 vCPUs, summing to 63 s.", "Its runs, timed or not, include those on the perfect crystal, and any on an element, but not those behind its hull of competing phases."]}}